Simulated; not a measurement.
{"property": "binding energies and charge levels of a defect pair", "host": "4H-SiC", "formula": "SiC", "space_group": "P6_3mc", "defect": "Ge on a site of Si next to S on a site of C", "symbol": "Ge_Si–S_C", "method": "The defects' values and the gaps are calculated by DFT, and not measured. The main ones are the hybrid HSE06's, with r²SCAN's beside them where those were obtained. The program is the DFT code, a plane-wave PAW code, at 420 eV, with one mean-value k-point in each supercell. In every functional the cell is held at r²SCAN's lattice, and the host's sites and the distances between them are r²SCAN's. At each charge r²SCAN relaxed many starts in the small cell (sites, bonds made or broken, spins and random moves), and the best of those in the main cell. HSE06 then relaxed the best few at the charges that might be stable, with further starts where a carrier might settle on one atom. In the main cell the lowest states' energies add r²SCAN's change from that k-point to a 2×2×2 mesh. Charged cells have Kumagai and Oba's correction (Phys. Rev. B 89, 195205), by our own code, with the static permittivity. Band edges are the perfect crystal's in the same functional, a hybrid's from a coarse mesh plus r²SCAN's change to a fine one, and they aren't shifted to the measured gap. As a check of the size, r²SCAN's lowest structures were relaxed again in the large cell. There is no spin–orbit coupling, dispersion term or vibrational energy. Each run's spin is collinear and fixed. Open shells with no net spin were tried only on dangling bonds in a covalent crystal, or where some moments had turned over by themselves. Holes on separate anions were mostly tried only with parallel spins, so their net spin is undecided.", "known_error": "Against 60 measured levels of pairs, most of them in Si and none a deep one in an oxide, this method's HSE06 missed by 0.09 eV on average and by at most 0.42, so close levels or spins may be in the wrong order, and 14 of the 60 came out metastable or at or beyond a band's edge. Against 18 measured binding energies HSE06 missed by 0.21 eV on average and by at most 0.74, nearly always binding too strongly. Other functionals' values weren't checked against measurements. Levels in wide-gap oxides and nitrides are probably less sure, since they move with the share of exact exchange. The large cell moved about 95% of r²SCAN's levels and bindings by 0.09 eV or less, though it tends to move a layered host's further. Searching 61 defects again, with three times the random moves, found a lower state in HSE06 for 5 of them, by 0.2 to 0.5 eV, and at 7 of 183 stable charges.", "definitions": "The two parts are nearest neighbours of their kinds of site, and an interstitial lies beside its partner or on an atom beside it. A binding energy is the separate parts' energy less the pair's, so it's positive where they attract. At a fixed charge the parts share it in the cheapest way that their counted states allow, which may leave a hole (h⁺) or an electron (e⁻) to the crystal. At a given Fermi level each has its own stable charge, and electrons come and go at that level. A neutral defect is the lowest of its neutral state and its charged ones with their carriers given to the crystal, at the band's edge or self-trapped. Each charge has the lowest sites, shape and spin that were found for it, so a level may join states on unlike sites. Levels are thermodynamic. Stable charges, structures and unlabelled values are HSE06's. A level at or just beyond an edge is of a localised state, and may lie inside the real gap, above all where HSE06's is too narrow. Another functional's values are for the same charges, from its own valence band, and may lie outside its own gap. They're left out where no such state was obtained in it, or its lowest isn't counted. A state isn't counted if a carrier has over 30% of its weight spread on the far half of the atoms, so shallow, hydrogen-like levels are missing, and such a donor or acceptor shows as charged across the gap. Nor is one in which the host breaks down at an extreme charge, by joining its anions with more holes than the parts bring or by further atoms leaving their sites, though most that have a milder charge's shape do count, as do most pairs with v_O at +2. Such states weren't searched in full. A state's energy is its cell's less the perfect cell's, with its electrons exchanged at the valence band's top and no reservoir for its atoms. Its nearest atoms are in Å from its middle. An atom's moment is the spin in its share of the cell, which can be a neighbour's dangling bond's. A small v is a vacancy.", "notes_with_values_in_HSE06_unless_they_name_another_method": [], "band_gap_eV": {"HSE06": 3.14, "r2SCAN": 2.6}, "binding_energies": {"at_fixed_charge": [{"reaction": "Ge_Si(0) + S_C(+2) → Ge_Si–S_C(+2)", "binding_eV": {"HSE06": -0.07, "r2SCAN": -0.06, "r2SCAN_in_the_large_cell": -0.07}}, {"reaction": "Ge_Si(0) + S_C(+1) → Ge_Si–S_C(+1)", "binding_eV": {"HSE06": -0.08, "r2SCAN": -0.07, "r2SCAN_in_the_large_cell": -0.06}}, {"reaction": "Ge_Si(0) + S_C(0) → Ge_Si–S_C(0)", "binding_eV": {"HSE06": -0.07, "r2SCAN": -0.07, "r2SCAN_in_the_large_cell": -0.06}}], "by_fermi_level_in_HSE06": [{"fermi_level": "the valence band's top", "reaction": "Ge_Si(0) + S_C(+2) → Ge_Si–S_C(+2)", "binding_eV": {"HSE06": -0.07}}, {"fermi_level": "mid-gap", "reaction": "Ge_Si(0) + S_C(+2) → Ge_Si–S_C(+2)", "binding_eV": {"HSE06": -0.07}}, {"fermi_level": "the conduction band's bottom", "reaction": "Ge_Si(0) + S_C(0) → Ge_Si–S_C(0)", "binding_eV": {"HSE06": -0.07}}], "between_neutral_defects_in_HSE06": {"binding_eV": {"HSE06": -0.07}, "with_their_carriers_in_the_crystal": []}, "further_apart_in_r2SCAN": {"charge": 2, "about": "Some pairings beyond nearest neighbours, on the nearest pair's kinds of site, each relaxed once at its spin, with no search. A negative energy means that it's bound more strongly.", "pairings": [{"sites_apart_Å": 3.61, "energy_above_the_nearest_pair_eV": {"r2SCAN": -0.09}}, {"sites_apart_Å": 3.62, "energy_above_the_nearest_pair_eV": {"r2SCAN": -0.1}}]}}, "stable_charges_in_HSE06": [2, 1, 0], "charge_transition_levels": [{"transition": "(+2/+1)", "above_valence_band_eV": {"HSE06": 2.58, "r2SCAN": 2.09, "r2SCAN_in_the_large_cell": 2.07}, "below_conduction_band_in_HSE06_eV": 0.56}, {"transition": "(+1/0)", "above_valence_band_eV": {"HSE06": 2.76, "r2SCAN": 2.35, "r2SCAN_in_the_large_cell": 2.34}, "below_conduction_band_in_HSE06_eV": 0.38}], "parts_alone": {"Ge_Si": {"stable_charges_in_HSE06": [0], "charge_transition_levels": []}, "S_C": {"stable_charges_in_HSE06": [2, 1, 0], "charge_transition_levels": [{"transition": "(+2/+1)", "above_valence_band_eV": {"HSE06": 2.57, "r2SCAN": 2.08, "r2SCAN_in_the_large_cell": 2.08}, "below_conduction_band_in_HSE06_eV": 0.57}, {"transition": "(+1/0)", "above_valence_band_eV": {"HSE06": 2.77, "r2SCAN": 2.35, "r2SCAN_in_the_large_cell": 2.34}, "below_conduction_band_in_HSE06_eV": 0.37}]}}, "states": [{"method": "HSE06, with r²SCAN's change to the finer mesh in its energy", "charge": 2, "stable_for_fermi_levels_eV": [0.0, 2.58], "net_spin_μB": 0, "structure": "One Ge lies on a 4-fold site of Si, with 3 C at 1.91 Å and 1 S at 2.25 Å. One S lies on a 4-fold site of C, with 3 Si at 2.17 to 2.19 Å and 1 Ge at 2.25 Å. Those two atoms are 2.25 Å apart.", "energy_eV": {"HSE06": -4310.897}, "of_which_Kumagai_Oba_correction_eV": 0.895, "nearest_atoms": ["Ge 0.00 -1.05 0.39", "S 0.00 1.05 -0.39", "C 1.62 -1.71 -0.37", "C -1.62 -1.72 -0.37", "C 0.00 -0.79 2.29", "Si -1.78 2.03 0.39", "Si 1.78 2.03 0.39", "Si 0.00 1.00 -2.58"], "next_state_found": {"method": "HSE06, with r²SCAN's change to the finer mesh in its energy", "higher_by_eV": {"HSE06": 0.09}, "net_spin_μB": 0, "structure": "One Ge lies 0.34 Å from a 4-fold site of Si, with 3 C at 1.90 Å and 1 S at 2.26 Å. One S lies on a 4-fold site of C, with 3 Si at 2.17 to 2.18 Å and 1 Ge at 2.26 Å. Those two atoms are 2.26 Å apart."}}, {"method": "HSE06, with r²SCAN's change to the finer mesh in its energy", "charge": 1, "stable_for_fermi_levels_eV": [2.58, 2.76], "net_spin_μB": 1, "structure": "One Ge lies on a 4-fold site of Si, with 3 C at 1.91 Å and 1 S at 2.24 Å. One S lies on a 4-fold site of C, with 3 Si at 2.16 to 2.31 Å and 1 Ge at 2.24 Å. Those two atoms are 2.24 Å apart. Its largest moments, in μB, are 0.25 on Si.", "energy_eV": {"HSE06": -4308.313}, "of_which_Kumagai_Oba_correction_eV": 0.305, "nearest_atoms": ["Ge 0.00 -0.03 -1.12", "S 0.00 0.03 1.12", "C 1.61 -0.96 -1.53", "C 0.00 1.84 -1.54", "C -1.62 -0.96 -1.53", "Si 1.77 -1.05 1.76", "Si -1.77 -1.05 1.76", "Si 0.00 2.22 1.84"], "next_state_found": {"method": "HSE06, with r²SCAN's change to the finer mesh in its energy", "higher_by_eV": {"HSE06": 0.06}, "net_spin_μB": 1, "structure": "One S lies on a 4-fold site of C, with 3 Si at 2.16 to 2.17 Å and 1 Ge at 2.40 Å. One Ge lies 0.51 Å from a 4-fold site of Si, with 3 C at 1.91 Å and 1 S at 2.40 Å. Those two atoms are 2.40 Å apart. Its largest moments, in μB, are 0.25 on Ge."}}, {"method": "HSE06, with r²SCAN's change to the finer mesh in its energy", "charge": 0, "stable_for_fermi_levels_eV": [2.76, 3.14], "net_spin_μB": 0, "structure": "One Ge lies on a 4-fold site of Si, with 3 C at 1.91 to 1.92 Å and 1 S at 2.23 Å. One S lies on a 4-fold site of C, with 3 Si at 2.15 to 2.47 Å and 1 Ge at 2.23 Å. Those two atoms are 2.23 Å apart. Of the host's other atoms, these have drawn together: Si–Si from 3.08 to 2.50 Å, Si–Si from 3.08 to 2.50 Å and Si–Si from 3.08 to 2.52 Å.", "energy_eV": {"HSE06": -4305.549}, "of_which_Kumagai_Oba_correction_eV": 0, "nearest_atoms": ["Ge 0.00 -0.04 -1.11", "S 0.00 0.04 1.11", "C 0.00 1.83 -1.56", "C 1.61 -0.97 -1.55", "C -1.62 -0.97 -1.55", "Si 1.75 -1.05 1.74", "Si -1.75 -1.05 1.73", "Si 0.00 2.38 1.89"], "next_state_found": {"method": "HSE06, with r²SCAN's change to the finer mesh in its energy", "higher_by_eV": {"HSE06": 0.04}, "net_spin_μB": 0, "structure": "One Ge lies on a 4-fold site of Si, with 3 C at 1.91 Å and 1 S at 2.22 Å. One S lies on a 4-fold site of C, with 3 Si at 2.15 to 2.47 Å and 1 Ge at 2.22 Å. Those two atoms are 2.22 Å apart. Of the host's other atoms, these have drawn together: Si–Si from 3.08 to 2.52 Å, Si–Si from 3.08 to 2.50 Å and Si–Si from 3.08 to 2.50 Å."}}, {"method": "HSE06, with r²SCAN's change to the finer mesh in its energy", "charge": -1, "stable_for_fermi_levels_eV": null, "net_spin_μB": 1, "structure": "One S lies on a 4-fold site of C, with 3 Si at 2.14 to 2.48 Å and 1 Ge at 2.21 Å. One Ge lies on a 4-fold site of Si, with 3 C at 1.91 to 1.92 Å and 1 S at 2.21 Å. Those two atoms are 2.21 Å apart. Of the host's other atoms, these have drawn together: Si–Si from 3.08 to 2.53 Å, Si–Si from 3.08 to 2.50 Å and Si–Si from 3.08 to 2.53 Å. Its largest moments, in μB, are 0.21 on Si.", "energy_eV": {"HSE06": -4302.115}, "of_which_Kumagai_Oba_correction_eV": 0.029}, {"method": "HSE06, with r²SCAN's change to the finer mesh in its energy", "charge": -2, "stable_for_fermi_levels_eV": null, "net_spin_μB": 0, "structure": "One Ge lies 0.67 Å from a 4-fold site of Si, with 3 C at 1.93 Å, 3 Si at 2.55 to 2.56 Å and 1 S at 2.58 Å. One S lies on a 4-fold site of C, with 3 Si at 2.12 to 2.43 Å and 1 Ge at 2.58 Å. Those two atoms are 2.58 Å apart. Of the host's other atoms, these have drawn together: Si–Si from 3.08 to 2.54 Å, Si–Si from 3.08 to 2.55 Å and Si–Si from 3.08 to 2.56 Å.", "energy_eV": {"HSE06": -4298.662}, "of_which_Kumagai_Oba_correction_eV": 0.283}], "search": {"charges_tried": [-2, -1, 0, 1, 2, 3, 4], "r2SCAN_relaxations_in_the_small_cell": 306, "r2SCAN_relaxations_in_the_main_cell": 32, "HSE06_relaxations": 17}, "host_crystal": {"lattice": "relaxed in r²SCAN", "primitive_cell_Å": ["3.0775 0.0000 0.0000", "-1.5388 2.6652 0.0000", "0.0000 0.0000 10.0765"], "atoms_Å": ["Si 0.0000 0.0000 10.0762", "Si 0.0000 0.0000 5.0380", "Si 0.0000 1.7768 2.5194", "Si 1.5388 0.8884 7.5577", "C 0.0000 0.0000 1.8885", "C 0.0000 0.0000 6.9268", "C 0.0000 1.7768 4.4143", "C 1.5388 0.8884 9.4526"], "static_permittivity_in_r2SCAN_xx_yy_zz": [9.7, 9.7, 10.4], "supercells": {"small": {"atoms": 96, "nearest_image_Å": 10.7}, "main": {"atoms": 160, "nearest_image_Å": 12.3, "matrix": [[0, 4, 0], [2, -1, -1], [-5, -2, 0]], "k_point": [0.188, 0.145, 0.25]}, "large": {"atoms": 320, "nearest_image_Å": 15.9}}}, "run_times": ["search of many r²SCAN relaxations, four at a time, in the small cell, 10 runs (96 atoms): 347 to 1,019 s each on 16 vCPUs (AMD EPYC).", "r²SCAN relaxation, in the main cell, 35 runs: 28 to 138 s each on 8 vCPUs (AMD EPYC, Intel Xeon).", "HSE06 band edges, in the primitive cell (8 atoms): 8 s on 32 vCPUs (AMD EPYC).", "r²SCAN band edges, in the primitive cell, 2 runs (8 atoms): 6 to 10 s each on 32 vCPUs (AMD EPYC).", "HSE06 relaxation, in the main cell, 18 runs: 5 to 12 s each on one H100.", "r²SCAN single point, in the main cell on 2×2×2 k-points, 31 runs: 32 to 95 s each on 16 vCPUs (AMD EPYC, Intel Xeon).", "r²SCAN single point, in the main cell, 13 runs: 13 to 56 s each on 8 vCPUs (AMD EPYC).", "r²SCAN relaxation, in the large cell: 31 s on 32 vCPUs (AMD EPYC).", "r²SCAN relaxation, in the large cell, 4 runs: 5 to 9 s each on one H100."]}